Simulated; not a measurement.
{"formula": "KSbF6", "space_group": "Ia-3", "property": "point defect", "of": {"defect": "F vacancy"}, "method": {"name": "r²SCAN supercell at one k-point, searched from several starting structures in PBEsol, corrected for its size, and set against HSE06's band edges", "program": "VASP 6.6.1, with our DFT code for the band edges and the permittivity, and pydefect 0.10.1 for the correction", "known_error": "Seven anion vacancies' levels were 0.6 eV from measured ones on average; formation energies were 0.5 eV off for Schottky and Frenkel pairs, nearly all in halides, and a like calculation of neutral oxygen vacancies was 0.8 eV off."}, "notes": ["The remaining notes are on the crystal's structure and ground state.", "The gap of a halide in r²SCAN is typically 25 to 35% too narrow, by our tests."], "caution": "Some of these results are doubtful; see the notes after them.", "values": {"host_band_gap_eV": 7.79, "stable_charges": [1, 0, -1], "transition_levels": [{"charges": "+1/0", "above_valence_band_eV": 4.57, "below_conduction_band_eV": 3.21}, {"charges": "0/-1", "above_valence_band_eV": 5.6, "below_conduction_band_eV": 2.19}], "formation_energy_with_fermi_level_at_valence_band_top_eV": {"+1": -3.29, "0": 1.28, "-1": 6.88}, "formation_energy_with_fermi_level_in_mid_gap_eV": 0.6, "growth_for_these_energies": {"favours_the_defect": "most", "chemical_potentials_from_elements_at_0_K_eV": {"F": -2.88}, "in_equilibrium_with": ["solid KSbF₄ from the Materials Project"]}, "opposite_growth": {"chemical_potentials_from_elements_at_0_K_eV": {"F": -1.09}, "in_equilibrium_with": ["F₂ gas at 1000 K and 1 bar"], "adds_to_formation_energy_eV": 1.79}, "unpaired_electrons": {"+1": 0, "0": 1, "-1": 0}, "capture_of_a_carrier": {"charge_before": 0, "captures": "hole", "zero_phonon_line_eV": 4.57, "relaxation_energy_eV": 2.42, "mean_phonon_energy_meV": 41, "huang_rhys_factor": null, "classical_barrier_to_nonradiative_capture_eV": 0.48, "emission_peak_if_radiative_eV": 2.15, "emission_width_at_300_K_eV": 0.91}}, "structure": {"cell": {"a": 10.147}, "sites": [["K", "8a", 0, 0, 0], ["Sb", "8b", 0.25, 0.25, 0.25], ["F", "48e", 0.109, 0.1426, 0.3088]], "relaxed_in": "r²SCAN", "starting_structure": "a calculated one from the Materials Project"}, "ground_state": {"method": "r²SCAN", "program": "our DFT code", "energy_above_hull_meV_per_atom": 0, "magnetic_order": "none"}, "notes_on_the_results": {"notes": ["By its imaginary polar vibration the perfect crystal would distort at 0 K, and these numbers are for the undistorted form.", "Charges from +1 to −1 were calculated, in a supercell of 64 atoms whose images lie 10.1 Å apart. There, at one mean-value k-point, away from Γ, VASP relaxed five defect structures with PBEsol, and then, with r²SCAN, the best at each charge that the defect held. A relaxation stops, often at its first step in the second functional, once it is predicted to gain under 4 meV more in the first or 8 meV in the second, and that gain is counted. One that runs out of steps may have up to 50 meV left. The size correction (after Kumagai and Oba) uses a static permittivity taken as 12.0. In our DFT code's perturbation theory with r²SCAN a polar vibration is imaginary, at 29i cm⁻¹, so the crystal has no static permittivity of its own, and that vibration is taken as real and very soft.", "Aligned by the mean electrostatic potential, HSE06's valence-band top lies 1.16 eV below r²SCAN's, and its conduction-band bottom 0.44 eV above r²SCAN's, whose gap is 6.19 eV with the supercell's settings. These values leave out spin–orbit coupling, which hardly changes the ground state's gap. Unless it is said below, a deep level stays put while those edges move, so its depth changes by that edge's shift.", "At a charge of +1, its nearest Sb (at first 1.89 Å away) moves about 0.5 Å outwards. At a charge of 0, with one unpaired electron and 40% of the atoms' spin on one Sb, its nearest Sb (at first 1.89 Å away) moves about 0.15 Å outwards. At a charge of −1, its nearest Sb (at first 1.89 Å away) moves about 0.35 Å inwards.", "At a charge of 0 the defect can capture a hole from the valence-band top, which frees 4.57 eV. The atoms then move, by 15.5 amu^½ Å in mass-weighted distance, and give 2.42 eV to phonons, so the emission peaks at 2.15 eV. Of that relaxation, 0.78 eV is the correction for the cell's size, mostly for the ions' polarisation beyond it. The motion and its forces are only those within the cell. By the forces that set off that motion, the phonons' mean energy is 41 meV, and so the Huang–Rhys factor is 59. That makes the band 0.74 eV wide at half its height in the cold, and 0.91 eV at 300 K. The two states' parabolas cross 0.48 eV up, which is the classical barrier to capture without light. Any error in HSE06's gap passes into these energies. Stiff modes rule the phonons' mean energy, and far softer ones the atoms' motion, so that Huang–Rhys factor can't be trusted. In our tests in GaN, this method's emission peaks were 0.15 to 0.9 eV too low.", "F₂ is taken as no richer than at 1000 K and 1 bar, and all else is at 0 K. With the Fermi level less than 3.29 eV above the valence-band top, or less than 0.90 eV below the conduction-band bottom, its energy is below zero, so it would form until it had pushed the Fermi level back.", "HSE06 often makes so wide a gap too narrow, by a few tenths of an eV or, in the widest, by over 2 eV, so levels may lie further from one edge or both than is given, and one just inside the true gap may be missed. The edges' error also passes into the formation energies of charged states, and of those with a shallow or localised carrier.", "Another form of this crystal is 2 meV per atom lower, so this one may be unstable to a distortion that this supercell can't hold."]}, "run_times": {"this_property": ["Our DFT code, HSE06 single point with band energies (32 atoms, 3×3×3 k-mesh, bands at 1 k-point): 63 s on 16 vCPUs (AMD EPYC).", "Our DFT code, r²SCAN single point with band energies (32 atoms, 32 k-points, bands at 4 k-points): 30 s on 4 vCPUs (Intel Xeon).", "Our DFT code, r²SCAN DFPT Γ-point phonons, permittivity and Born charges with their ground state (32 atoms, 3×3×3 k-mesh, further k-points of its own for the field's response): 54 s on 16 vCPUs (AMD EPYC).", "pydefect, finite-size charge corrections, 6 runs: 2 s each on 4 vCPUs (AMD EPYC), summing to 12 s.", "Its runs, timed or not, include those on the perfect crystal, and any on an element, but not those behind its hull of competing phases."]}}